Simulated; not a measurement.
{"formula": "MnCo3", "space_group": "Pmmn", "property": "magnetic moments under pressure", "method": {"name": "r²SCAN, from cells of slightly less and more volume with the shape and atoms relaxed, at 0 K", "program": "dft", "known_error": "In our tests of r²SCAN on three strongly magnetic metals, the net moment's fall with pressure was within 12% of the measured one in two of them, but three times too small in YFe₂, and in 29 crystals whose d ln m/d ln V was 1 or more, another meta-GGA found no magnetic order in half, and typically differed by a factor of two in the rest."}, "notes": ["The remaining notes are on the crystal's structure and ground state.", "r²SCAN puts the magnetic metals Cr, Fe and Co too low in energy beside many of their compounds, so one that has been made can seem unstable, most of all where that element is among its competing phases.", "r²SCAN can give a metal moments that are too large, or that the real one lacks, and can choose the wrong order."], "caution": "Some of these results are doubtful; see the notes after them.", "structure": {"origin_choice": 2, "cell": {"a": 4.146, "b": 4.825, "c": 4.653}, "sites": [["Mn", "2a", 0.25, 0.25, 0.1247], ["Co", "2b", 0.25, 0.75, 0.1571], ["Co", "4e", 0.25, -0.011, 0.6332]], "relaxed_in": "r²SCAN", "starting_structure": "a calculated one from the Alexandria database"}, "values": {"log_moment_slope_with_log_volume": 0.42, "hydrostatic_bulk_modulus_GPa": 165}, "ground_state": {"method": "r²SCAN", "program": "dft", "energy_above_hull_meV_per_atom": 181, "magnetic_order": "ferromagnetic"}, "notes_on_the_results": {"notes": ["With 2% less and more volume (steps of 0.02 in ln V), and the shape and atoms relaxed, in the same magnetic order, the pressure changes by +3.47 and −3.14 GPa, which is a bulk modulus of 165 GPa. Each 1% of volume changes a by 0.25%, b by 0.32% and c by 0.42%.", "The integral of the spin density's size, which is 2.45 μB per atom, changes by −0.84% when squeezed and by +0.85% when stretched, so d ln m/d ln V is 0.42. The net moment changes by −0.064 and +0.065 μB per formula unit.", "A small strain leads to a lower energy, so the structure may be unstable, and these results are for it with its symmetry kept.", "The remaining notes are on the crystal's structure and ground state.", "Another structure of this formula, one from the Materials Project in space group Pm-3m, lies 39 meV per atom below the crystal."]}, "run_times": {"this_property": ["r²SCAN relaxation in a fixed cell, 8 runs (8 atoms, 972 k-points, spin-polarised): from 19 s (1 step) to 44 s (4 steps) on 16 vCPUs (AMD EPYC), summing to 3.8 min."]}}